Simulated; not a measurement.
{"formula": "BaV2O5(SeO3)", "space_group": "Pnma", "property": "an insulator's gap by GW with its levels iterated, and r²SCAN's screening held", "method": {"name": "evGW₀, starting from the crystal as relaxed in r²SCAN", "program": "VASP 6.6.1; our DFT code", "as_run": ["evGW₀, by VASP on top of our DFT code's G₀W₀, on the structure that r²SCAN relaxed in our DFT code, without spin–orbit coupling or phonons. The levels in G are iterated, while the orbitals and the screening stay r²SCAN's."], "by_quantity": ["band gap, least direct gap: evGW₀"], "in_general": "The quasiparticle levels are put back into the Green's function until they reproduce themselves, while the orbitals and the screening stay r²SCAN's. That suits s and p semiconductors, and fails where r²SCAN's bands are poor. Spin–orbit coupling and phonons are left out. On nine simple solids it missed measured gaps, with phonons' effect removed, by 0.1 eV on average and 0.4 at worst. Those tests extrapolated the basis, where this calculation takes our DFT code's correction for it, and their errors needn't hold where compact d or f levels form a band edge. Our DFT code calculates the first step and VASP the further cycles. Our own scripts extrapolate the first step in k-points, apply our DFT code's correction for the incomplete basis, add the cycles' change, and interpolate onto denser bands."}, "notes": ["evGW₀, by VASP on top of our DFT code's G₀W₀, on the structure that r²SCAN relaxed in our DFT code, without spin–orbit coupling or phonons. The levels in G are iterated, while the orbitals and the screening stay r²SCAN's."], "caution": "Some of these results are doubtful; see the notes after them.", "structure": {"cell": {"a": 14.051, "b": 5.366, "c": 9.02}, "sites": [["Ba", "4c", 0.0784, 0.25, 0.199], ["V", "4c", 0.2868, 0.25, 0.4404], ["V", "4c", 0.3391, 0.25, 0.0313], ["Se", "4c", 0.1021, 0.25, 0.7798], ["O", "4c", 0.2754, 0.25, 0.1878], ["O", "4c", 0.3043, 0.25, 0.614], ["O", "4c", 0.451, 0.25, 0.079], ["O", "4c", 0.4851, 0.25, 0.7373], ["O", "8d", 0.112, 0.0041, 0.9061], ["O", "8d", 0.1932, 0.0133, 0.4226]], "relaxed_in": "r²SCAN", "starting_structure": "a measured one from the Crystallography Open Database"}, "values": {"band_gap_by_evGW₀_in_eV": 3.93, "least_direct_gap_by_evGW₀_in_eV": 3.93}, "notes_on_the_results": {"notes": ["Band gap by evGW₀: 3.93 eV, direct, at Γ. Other k-points, in another valley or along a flat band, lie so near an edge in energy that whether the gap is direct is too close to tell. Taken at face value, the valence band is 0.04 eV lower at the zone-boundary point k = (0, 0, 0.5) than at Γ, and the conduction band is 0.04 eV higher at the zone-boundary point k = (0, 0, 0.5) than at Γ. In r²SCAN the valence-band top lies elsewhere, at the zone-boundary point k = (0, 0.5, 0.5). Here k is in the reciprocal axes of the conventional cell.", "Between the two edge states r²SCAN gives a gap of 2.26 eV, one step of GW from it gives 3.45 and evGW₀ gives 3.93.", "One step keeps only the share Z of the correction, 0.72 at the top and 0.72 at the bottom.", "Convergence: the first step is our DFT code's, extrapolated in its k-mesh, and with that program's own correction for its incomplete basis, which VASP's cycles lack. What the cycles add to it is VASP's, on 2 k-points with the screening cut off at 100 eV. The numerical error is about ±0.28 eV, its largest part from the first step. That error's share from the basis isn't measured for this crystal, but is taken as 40% of G₀W₀'s correction for it, and at least 0.25 eV, with more for the cycles.", "The compact d levels of V converge very slowly with the basis in GW, so where they form a band edge, the gap rests on our DFT code's correction for that basis, and may be off by a few tenths of an eV. But its accuracy isn't established for V, where the error may be larger."], "on_the_method": {"caveats": ["The compact d levels of V converge very slowly with the basis in GW, so where they form a band edge, the gap rests on our DFT code's correction for that basis, and may be off by a few tenths of an eV. But its accuracy isn't established for V, where the error may be larger.", "The numerical error is about ±0.28 eV, its largest part from the first step. That error's share from the basis isn't measured for this crystal, but is taken as 40% of G₀W₀'s correction for it, and at least 0.25 eV, with more for the cycles."], "uncertainty_of_the_calculation": {"band gap": "0.28 eV"}}}, "run_times": {"this_calculation": ["Our DFT code, G₀W₀@r²SCAN quasiparticle energies with their ground state (48 atoms, 6 k-points, 1,744 bands, 100 eV screening cutoff): 2.8 min on 16 vCPUs (Intel Xeon).", "Our DFT code, G₀W₀@r²SCAN quasiparticle energies with their ground state (48 atoms, 16 k-points, 1,744 bands, 100 eV screening cutoff): 2.0 min on 60 vCPUs (AMD EPYC).", "Our DFT code, G₀W₀@r²SCAN quasiparticle energies without the basis correction, with their ground state (48 atoms, 16 k-points, 1,744 bands, 100 eV screening cutoff): 8.1 min on 16 vCPUs (Intel Xeon).", "Our DFT code, G₀W₀@r²SCAN quasiparticle energies with the basis correction, with their ground state (48 atoms, 16 k-points, 1,130 bands, 100 eV screening cutoff): 8.8 min on 16 vCPUs (Intel Xeon).", "Our DFT code, r²SCAN single point with band energies (48 atoms, 16 k-points, bands at 3 k-points): 19 s on 16 vCPUs (Intel Xeon)."]}}